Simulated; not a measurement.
{"material": "amorphous SiO₂/largely crystalline HfO₂ with an oxide layer of 75% Ba and 25% Ga", "family": "dipole layers between amorphous silica and largely crystalline hafnia", "design": {"dopant": "Ba", "codopant": "Ga", "share": 25}, "added_cations_1e14_per_cm2": {"Ba": 5.44, "Ga": 1.81}, "method": "Learned potentials made this structure. NEP89 quenched the two films, and PET-MAD relaxed them, and then, with every mass set to 25 u, melted the middle of the stack at 5000 K, held it at 3200 K for 4.5 ps, cooled it to 1400 K in 9 ps and then to 100 K, and relaxed it. r²SCAN at 500 eV (PAW, Γ point, dipole correction) then relaxed it for up to 12 steps, towards 0.12 eV/Å. Atoms tagged 0 stayed where the potentials put them, and those tagged 2 moved as one body. The undoped stacks' and crystalline oxides' values were calculated beforehand in the DFT code, with the same PAW files. A threshold shift is the vacuum step of a blank, which is the same stack with a layer of HfO₂, less this stack's.", "check_against_measurements": "This method missed its check: for six elements, differences between mean shifts were 0.32 V off, where 0.25 was allowed and predicting no change gives 0.44. That supports a large change's direction, and not its size. The other quantities are unchecked. No measured shift was compared for Ba. No measured shift was compared for Ga.", "limits": "There is no silicon channel, gate metal or fixed charge, and the layer was put at the interface by hand. The potentials have no explicit long-range electrostatics. PET-MAD's energies favour large dipoles more than r²SCAN's do, so it probably exaggerates differences between layers. The slab's free faces can set its gap. The melt's height is fixed by an assumed volume for each oxide, which the added thickness mostly repeats.", "note": "This is one small glass. Its step scatters from glass to glass by 0.6 to 1.2 V, depending on the layer, so only the mean of many is a prediction. A state's shares are as the DFT code divides it among the atoms, and another division would give other shares.", "zero_of_the_shifts": "The blank only adds HfO₂ to HfO₂, which should shift nothing, yet its vacuum step lies 0.26 ± 0.05 V from that of the stack with no layer, for an unknown cause. So the zero of these shifts is unsure by about that much, and those from the blank were mostly more negative than the measured ones.", "threshold_shift_of_all_cells_V": {"mean": -0.986, "standard_error": 0.088, "cells": 128, "mean_from_the_stack_with_no_layer": -0.721}, "r2SCAN": {"vacuum_step_hafnia_less_silica_eV": -0.189, "slab_gap_eV": 3.785, "highest_filled_state_shares": {"O": 0.95, "Si": 0.0, "Hf": 0.04, "Ba": 0.0, "Ga": 0.0}, "lowest_empty_state_shares": {"O": 0.61, "Si": 0.08, "Hf": 0.02, "Ba": 0.24, "Ga": 0.04}, "threshold_shift_V": -1.506, "largest_force_left_eV_per_angstrom": 0.12, "dopants": {"Ba": {"effective_coordination_number": 4.6, "oxygen_bond_angstrom": 2.646, "share_of_its_oxygens_on_Si": 0.64, "share_of_its_oxygens_on_Hf": 0.36}, "Ga": {"effective_coordination_number": 4.6, "oxygen_bond_angstrom": 1.908, "share_of_its_oxygens_on_Si": 0.25, "share_of_its_oxygens_on_Hf": 0.75}}, "Si_O_Si_bridges": 43, "oxygens_on_one_Si": 11, "O_O_bonds": 0}, "structure_from_the_learned_potentials": {"cell_angstrom": [10.5, 10.5, 30.0], "elements": "O O O O O Si Si O O O O O O O Si O O Si O O O Si Si Si Si O O Si O O O Si O Si O O O O O O O Si O O O Si O Si O O Si Si O O Si O Si O O Si Si O O O Si O Si O O Si O Si O O O O Hf Hf O Hf Hf O O O O O O O O Hf O O Hf Hf O Hf O Hf Hf O O O Hf O Hf Hf O Hf O Hf O O O O Hf O Hf Hf O Hf O Hf O Hf O O O O O O O O O O O O O O O Hf Hf Hf O O Ba Ga O O Ba Ba O O Ga Ba O Ba O O O O Ba", "tags": "00010000110000011110000101110100111110010010011010111110110100111001111021121221221111122221212221111121122211212212122211121112221211222121211211111111111111111", "positions_angstrom": [[8.595, 2.858, 5.468], [7.49, 2.323, 7.778], [4.572, 2.184, 8.062], [3.429, 4.713, 10.143], [8.938, 7.068, 8.719], [7.246, 3.088, 6.369], [4.482, 1.883, 6.473], [7.182, 4.684, 6.651], [7.793, 3.079, 12.246], [6.088, 0.469, 9.589], [0.291, 10.341, 8.132], [3.583, 8.041, 6.016], [9.866, 8.601, 6.426], [5.073, 6.066, 6.58], [10.054, 2.414, 6.07], [9.862, 4.637, 11.702], [1.112, 6.439, 12.253], [5.226, 1.834, 9.485], [3.924, 1.923, 10.565], [5.875, 2.416, 5.789], [7.478, 7.368, 6.618], [3.532, 6.531, 6.62], [8.811, 2.454, 8.7], [3.445, 8.469, 14.638], [6.568, 6.095, 7.154], [8.676, 3.699, 9.686], [2.214, 10.345, 10.373], [2.216, 2.971, 16.139], [2.935, 6.519, 8.14], [2.534, 7.805, 10.561], [10.207, 0.818, 5.732], [3.209, 9.513, 6.604], [1.102, 3.699, 15.188], [0.915, 10.33, 11.345], [0.655, 1.217, 12.043], [1.27, 2.702, 17.443], [8.936, 1.135, 9.61], [2.65, 5.409, 5.806], [6.499, 6.269, 8.776], [5.769, 3.291, 10.082], [4.184, 0.282, 6.228], [2.167, 3.931, 6.347], [0.948, 5.652, 9.817], [8.343, 9.506, 8.245], [10.048, 2.59, 7.68], [7.859, 6.848, 9.942], [3.562, 3.85, 16.324], [9.527, 10.202, 9.142], [7.422, 5.543, 10.986], [0.786, 3.398, 5.644], [1.967, 7.808, 12.124], [1.602, 0.117, 15.816], [10.109, 9.693, 10.548], [4.626, 9.092, 10.449], [10.489, 6.026, 11.102], [2.064, 4.099, 7.982], [3.135, 9.162, 9.804], [3.414, 7.167, 15.55], [1.741, 9.798, 6.008], [8.314, 4.146, 11.219], [8.673, 8.107, 7.45], [3.147, 9.31, 8.206], [1.1, 9.112, 12.417], [3.269, 7.8, 13.078], [6.161, 9.677, 10.642], [3.262, 2.797, 5.942], [2.335, 5.307, 9.052], [7.02, 8.262, 10.412], [4.822, 9.292, 14.652], [4.329, 3.495, 10.89], [6.493, 10.239, 12.086], [0.245, 10.005, 6.542], [3.935, 2.748, 24.466], [5.661, 6.369, 16.937], [1.782, 10.098, 17.309], [1.493, 2.747, 24.526], [8.899, 1.07, 20.388], [2.642, 4.497, 24.1], [9.143, 7.996, 22.512], [8.985, 1.161, 16.716], [0.054, 6.246, 23.002], [9.183, 9.752, 24.462], [7.774, 6.361, 20.589], [2.507, 6.34, 20.811], [9.296, 7.061, 10.996], [5.087, 9.735, 20.93], [7.594, 0.469, 18.098], [9.183, 2.751, 24.464], [6.741, 2.749, 24.519], [2.642, 0.997, 24.099], [6.422, 0.999, 22.701], [10.067, 0.944, 18.679], [7.888, 4.498, 24.093], [6.35, 6.354, 19.009], [1.493, 9.745, 24.525], [0.056, 2.748, 22.996], [9.145, 1.005, 22.508], [1.021, 9.952, 19.144], [3.815, 0.875, 20.381], [4.69, 4.928, 18.713], [2.004, 1.315, 19.706], [7.514, 4.796, 18.667], [2.642, 7.996, 24.102], [5.134, 6.276, 20.821], [1.129, 6.12, 19.216], [5.304, 6.249, 22.992], [6.418, 4.499, 22.702], [7.889, 7.998, 24.094], [7.674, 8.065, 18.654], [3.764, 4.636, 20.464], [3.895, 0.999, 22.514], [0.137, 8.034, 18.992], [6.742, 6.249, 24.517], [3.935, 9.751, 24.471], [9.024, 7.988, 20.335], [3.894, 8.003, 22.515], [3.753, 7.882, 20.323], [7.892, 0.999, 24.091], [1.17, 0.998, 22.71], [0.058, 9.746, 22.995], [10.251, 6.21, 20.817], [8.73, 4.508, 20.286], [2.084, 4.201, 19.589], [5.304, 2.748, 22.993], [2.565, 1.476, 15.479], [1.271, 5.567, 17.199], [10.295, 2.694, 20.843], [1.168, 4.499, 22.714], [1.495, 6.246, 24.532], [3.938, 6.249, 24.468], [10.319, 9.824, 20.861], [6.743, 9.75, 24.52], [4.606, 2.761, 20.768], [0.022, 0.438, 15.545], [9.14, 4.505, 22.509], [3.891, 4.503, 22.512], [9.183, 6.248, 24.473], [2.883, 7.059, 18.508], [1.17, 7.993, 22.713], [6.382, 9.762, 19.266], [5.304, 9.75, 22.996], [3.654, 5.878, 17.052], [7.593, 0.763, 15.315], [6.42, 8.0, 22.703], [6.721, 8.425, 16.098], [0.94, 2.778, 19.336], [2.626, 9.51, 20.243], [2.196, 9.488, 14.807], [1.542, 3.501, 12.806], [6.127, 2.869, 17.94], [9.056, 3.093, 16.587], [10.171, 4.424, 18.841], [0.044, 4.17, 16.925], [8.759, 0.865, 12.965], [7.822, 9.812, 20.644], [5.06, 6.515, 11.508], [5.177, 8.189, 18.87], [4.977, 0.699, 18.799], [4.274, 3.883, 12.417], [7.753, 2.671, 20.273], [5.283, 1.205, 13.893]]}, "structure_after_r2SCAN": {"cell_angstrom": [10.5, 10.5, 30.0], "elements": "O O O O O Si Si O O O O O O O Si O O Si O O O Si Si Si Si O O Si O O O Si O Si O O O O O O O Si O O O Si O Si O O Si Si O O Si O Si O O Si Si O O O Si O Si O O Si O Si O O O O Hf Hf O Hf Hf O O O O O O O O Hf O O Hf Hf O Hf O Hf Hf O O O Hf O Hf Hf O Hf O Hf O O O O Hf O Hf Hf O Hf O Hf O Hf O O O O O O O O O O O O O O O Hf Hf Hf O O Ba Ga O O Ba Ba O O Ga Ba O Ba O O O O Ba", "tags": "00010000110000011110000101110100111110010010011010111110110100111001111021121221221111122221212221111121122211212212122211121112221211222121211211111111111111111", "positions_angstrom": [[8.595, 2.858, 5.468], [7.49, 2.323, 7.778], [4.572, 2.184, 8.062], [3.439, 4.735, 10.107], [8.938, 7.068, 8.719], [7.246, 3.088, 6.369], [4.482, 1.883, 6.473], [7.182, 4.684, 6.651], [7.79, 3.124, 12.242], [6.018, 0.473, 9.658], [0.291, 10.341, 8.132], [3.583, 8.041, 6.016], [9.866, 8.601, 6.426], [5.073, 6.066, 6.58], [10.054, 2.414, 6.07], [9.853, 4.652, 11.681], [0.992, 6.5, 12.272], [5.152, 1.839, 9.524], [3.814, 1.952, 10.539], [5.875, 2.416, 5.789], [7.478, 7.368, 6.618], [3.532, 6.531, 6.62], [8.811, 2.454, 8.7], [3.376, 7.596, 14.784], [6.568, 6.095, 7.154], [8.673, 3.709, 9.668], [2.195, 10.37, 10.356], [1.942, 2.167, 16.262], [2.935, 6.519, 8.14], [2.471, 7.816, 10.574], [10.207, 0.818, 5.732], [3.209, 9.513, 6.604], [0.839, 2.821, 15.258], [0.924, 10.379, 11.371], [0.623, 1.261, 12.061], [0.976, 1.92, 17.559], [8.928, 1.132, 9.603], [2.65, 5.409, 5.806], [6.499, 6.269, 8.776], [5.713, 3.276, 10.139], [4.184, 0.282, 6.228], [2.167, 3.931, 6.347], [0.948, 5.672, 9.81], [8.343, 9.506, 8.245], [10.048, 2.59, 7.68], [7.84, 6.866, 9.937], [3.261, 3.1, 16.443], [9.527, 10.202, 9.142], [7.425, 5.554, 10.965], [0.786, 3.398, 5.644], [1.944, 7.797, 12.146], [1.479, -0.713, 16.028], [10.129, 9.706, 10.56], [4.576, 9.029, 10.434], [10.462, 6.041, 11.078], [2.064, 4.099, 7.982], [3.085, 9.156, 9.807], [3.116, 6.153, 15.404], [1.741, 9.798, 6.008], [8.315, 4.161, 11.202], [8.673, 8.107, 7.45], [3.147, 9.31, 8.206], [1.244, 9.199, 12.476], [3.221, 7.486, 13.092], [6.081, 9.644, 10.669], [3.262, 2.797, 5.942], [2.335, 5.307, 9.052], [6.999, 8.278, 10.389], [4.86, 8.189, 14.968], [4.25, 3.495, 10.918], [6.325, 10.124, 12.158], [0.245, 10.005, 6.542], [3.646, 1.977, 24.589], [5.437, 5.624, 17.027], [1.63, 9.262, 17.519], [1.204, 1.976, 24.65], [8.679, 0.298, 20.566], [2.354, 3.726, 24.224], [8.854, 7.225, 22.635], [8.753, 0.281, 16.715], [-0.235, 5.475, 23.125], [8.895, 8.981, 24.585], [7.491, 5.581, 20.758], [2.226, 5.582, 20.868], [9.268, 7.083, 10.978], [4.816, 8.97, 21.021], [7.182, -0.615, 17.742], [8.894, 1.98, 24.588], [6.453, 1.978, 24.642], [2.353, 0.226, 24.223], [6.134, 0.228, 22.824], [9.676, 0.05, 18.763], [7.6, 3.727, 24.216], [6.102, 5.574, 19.181], [1.204, 8.974, 24.648], [-0.233, 1.977, 23.119], [8.856, 0.234, 22.632], [0.732, 9.178, 19.279], [3.545, 0.099, 20.505], [4.482, 4.142, 18.823], [1.707, 0.548, 19.84], [7.299, 4.05, 18.788], [2.353, 7.224, 24.225], [4.851, 5.498, 20.95], [0.838, 5.341, 19.255], [5.015, 5.478, 23.115], [6.129, 3.728, 22.826], [7.6, 7.227, 24.217], [7.43, 7.211, 18.77], [3.506, 3.87, 20.571], [3.606, 0.228, 22.638], [-0.149, 7.264, 19.109], [6.453, 5.478, 24.641], [3.646, 8.98, 24.595], [8.748, 7.207, 20.452], [3.605, 7.232, 22.638], [3.471, 7.116, 20.448], [7.603, 0.228, 24.215], [0.882, 0.227, 22.834], [-0.231, 8.975, 23.118], [9.974, 5.417, 20.893], [8.48, 3.73, 20.421], [1.86, 3.451, 19.624], [5.016, 1.977, 23.116], [2.406, 0.66, 15.733], [0.759, 4.837, 17.236], [10.045, 1.924, 20.975], [0.88, 3.728, 22.838], [1.206, 5.475, 24.656], [3.649, 5.478, 24.592], [10.037, 9.038, 21.003], [6.454, 8.978, 24.643], [4.323, 1.991, 20.887], [-0.099, -0.442, 15.721], [8.851, 3.734, 22.633], [3.602, 3.732, 22.635], [8.895, 5.477, 24.597], [2.62, 6.221, 18.524], [0.882, 7.222, 22.836], [6.076, 8.976, 19.247], [5.015, 8.979, 23.12], [3.511, 5.1, 17.119], [7.552, 0.051, 15.14], [6.131, 7.229, 22.826], [6.992, 7.395, 16.208], [0.699, 2.046, 19.464], [2.346, 8.738, 20.364], [2.214, 8.693, 15.066], [1.514, 3.584, 13.031], [5.94, 2.105, 18.077], [8.746, 2.236, 16.689], [9.906, 3.566, 18.986], [-0.297, 3.335, 17.043], [8.622, 0.877, 12.932], [7.544, 9.091, 20.59], [5.053, 6.444, 11.52], [4.905, 7.372, 19.002], [4.725, -0.03, 18.914], [4.15, 3.98, 12.408], [7.506, 1.858, 20.309], [5.114, 0.132, 14.41]]}, "run_times": ["melt and quench of 2 cells with the learned potential PET-MAD, 64 runs (161 atoms): 2,061 to 5,702 s each on 4 vCPUs (AMD EPYC, Intel Xeon).", "r²SCAN relaxation, 128 runs (161 atoms): 118 to 1,322 s each on 16 vCPUs (AMD EPYC, Intel Xeon).", "HSE06 single point, 4 runs (161 atoms): 533 to 965 s each on 16 vCPUs (AMD EPYC, Intel Xeon)."]}